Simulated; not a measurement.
{"formula": "Ag3PtCl8", "space_group": "C222", "property": "a calculation that gave no result", "of": {"calculation": "the spins' linear response", "settings": {"transition": "Curie", "functional": "r2SCAN"}}, "method": {"name": "the spins' linear response, for the crystal as relaxed in r²SCAN+rVV10", "program": "dft"}, "notes": ["The remaining notes are on the crystal's structure and ground state.", "Without a U, r²SCAN+rVV10 can turn an insulating oxide or halide with moments into a metal.", "r²SCAN+rVV10 can give a metal moments that are too large, or that the real one lacks, and can choose the wrong order."], "structure": {"cell": {"a": 6.987, "b": 10.76, "c": 7.652}, "sites": [["Ag", "2a", 0, 0, 0], ["Ag", "4k", 0.25, 0.25, 0.7634], ["Pt", "2d", 0, 0, 0.5], ["Cl", "4g", 0, 0.2403, 0], ["Cl", "4h", 0, 0.2169, 0.5], ["Cl", "8l", 0.2408, -0.0041, 0.711]], "relaxed_in": "r²SCAN+rVV10", "starting_structure": "a calculated one from the Alexandria database"}, "ground_state": {"method": "r²SCAN+rVV10", "program": "dft", "energy_above_hull_meV_per_atom": 27, "magnetic_order": "ferromagnetic"}, "notes_on_the_results": {"notes": ["The calculation in r²SCAN gave no ordering temperature. In this calculation the moments die, so there is nothing to couple.", "The remaining notes are on the crystal's structure and ground state.", "The ground state's Fermi level lies about 0.6 eV below a gap of about 0.4 eV, with 1 hole between them for every 12 atoms."]}, "run_times": {"this_calculation": ["r²SCAN single point (12 atoms, 60 k-points, spin-polarised, light settings): 26 s on 4 vCPUs (Intel Xeon)."]}}